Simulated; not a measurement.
{"formula": "Rh4Sn3As", "space_group": "Pm", "property": "relaxed structure and formation energy", "method": {"name": "r²SCAN", "program": "dft", "known_error": "On alloys and other crystals with few anions or none in our tests, it missed measured formation enthalpies by 0.05 eV per atom and volumes by 1.5% on average. Its competing phases and elements may have used any of our builds. Put on one zero, their energies agreed within 0.13 meV per atom in nine of ten, but about one magnetic run in fifty ended in another state."}, "notes": ["A learned potential took the relaxation's first steps, and DFT finished it. No distortion of lower symmetry was looked for, except any that an order of spins or orbitals brings, so the crystal may be unstable against one.", "The values with spin–orbit coupling rest on a further run, with no atom moved. All the others leave it out.", "The hull is built from a list of measured and predicted phases of these elements, in the same method. Most of those were relaxed by a learned potential and then loosely by DFT, which in a few left the potential's cell as it was.", "In our tests the cohesive energies of 22 transition metals missed by 0.4 eV per atom on average, and a compound carries its elements' errors in proportion.", "The states at the Fermi level are averaged over about 0.1 eV.", "A label such as Rh1 counts that element's sites, in the structure's order.", "The formation energy is relative to fcc Rh, grey Sn and black As (not its usual form).", "Our list of phases has no other structure of this formula, so none was compared.", "r²SCAN puts grey tin, the reference for Sn, about 0.1 eV per atom too far below white tin, the metal (against the real difference in Mehl et al., arXiv:2010.07168). So a metal's formation energy can be about 0.1 eV too high for each Sn atom, as our fit to measured intermetallics also finds, with a wide scatter. That changes its energy above the hull only where elemental Sn is a competing phase."], "structure": {"cell": {"a": 5.815, "b": 3.752, "c": 6.54, "beta": 90}, "sites": [["Rh", "1a", 0, 0, 0], ["Rh", "1a", 0.4753, 0, 0.9268], ["Rh", "1b", 0.0033, 0.5, 0.4446], ["Rh", "1b", 0.4865, 0.5, 0.5379], ["Sn", "1a", 0.2958, 0, 0.3075], ["Sn", "1a", 0.7875, 0, 0.6406], ["Sn", "1b", 0.6972, 0.5, 0.1455], ["As", "1b", 0.1938, 0.5, 0.807]], "relaxed_in": "r²SCAN", "before_relaxation": {"source": "a calculated one from the Open Quantum Materials Database", "space_group": "Pm", "cell": {"a": 5.922, "b": 3.679, "c": 6.658, "beta": 90.02}, "sites": [["Rh", "1a", 0, 0, 0], ["Rh", "1a", 0.4733, 0, 0.9176], ["Rh", "1b", 0.004, 0.5, 0.435], ["Rh", "1b", 0.4876, 0.5, 0.5342], ["Sn", "1a", 0.2985, 0, 0.2982], ["Sn", "1a", 0.7921, 0, 0.6421], ["Sn", "1b", 0.6959, 0.5, 0.1445], ["As", "1b", 0.1929, 0.5, 0.7984]]}}, "values": {"formation_energy_eV_per_atom": -0.501, "energy_above_hull_meV_per_atom": 33, "cohesive_energy_eV_per_atom": 4.8, "band_gap_eV": 0.0, "states_at_fermi_level_per_eV_per_atom": 0.48, "unenhanced_sommerfeld_coefficient_mJ_per_K2_per_mol_of_atoms": 1.13, "density_g_per_cm3": 9.81, "volume_Å3_per_atom": 17.84, "magnetic_order": "none", "formation_energy_with_spin_orbit_eV_per_atom": -0.497, "band_gap_with_spin_orbit_eV": 0.0, "states_at_fermi_level_with_spin_orbit_per_eV_per_atom": 0.48, "dimensions_of_bonding": 3, "is_polar": true, "nearest_neighbours_Å": {"Rh–As": 2.45, "Rh–Sn": 2.6}, "neighbours": {"Rh1": "2 As at 2.53 Å, 4 Sn (1 at 2.65, 1 at 2.66 and 2 at 2.74 Å) and 2 Rh at 2.81 and 3.09 Å", "Rh2": "4 Sn (1 at 2.61, 2 at 2.69 and 1 at 2.70 Å), 2 As at 2.61 Å and 4 Rh (1 at 2.81, 1 at 3.09 and 2 at 3.16 Å)", "Rh3": "5 Sn (2 at 2.60, 1 at 2.65 and 2 at 2.69 Å), 1 As at 2.62 Å and 2 Rh at 2.88 and 3.07 Å", "Rh4": "1 As at 2.45 Å, 5 Sn (4 at 2.65 and 1 at 2.84 Å) and 4 Rh (1 at 2.88, 1 at 3.07 and 2 at 3.16 Å)", "Sn1": "6 Rh (3 at 2.65, 2 at 2.69 and 1 at 2.70 Å) and 2 Sn at 3.18 Å", "Sn2": "6 Rh at 2.60 to 2.66 Å and 2 As at 3.21 Å", "Sn3": "6 Rh at 2.65 to 2.84 Å and 2 Sn at 3.18 Å", "As": "6 Rh at 2.45 to 2.62 Å and 2 Sn at 3.21 Å [distorted AsRh₆ trigonal prism]"}, "lowest_mixture_of_other_formulas": [{"formula": "RhSn", "space_group": "Pnma", "share_of_atoms": 0.5, "formation_energy_eV_per_atom": -0.488, "structure_is_by_analogy": true}, {"formula": "Rh2SnAs", "space_group": "P2_1/c", "share_of_atoms": 0.5, "formation_energy_eV_per_atom": -0.579, "structure_is_from": "Alexandria"}], "energy_above_that_mixture_meV_per_atom": 33}, "notes_on_the_results": {"notes": ["The RhSn in the mixture lies 27 meV per atom below a measured form, which is in space group P2_13 (COD 1538742).", "The relaxed crystal is itself among the listed phases, one from OQMD.", "No lower state came from starting with parallel spins."]}, "run_times": {"relaxation_and_ground_state": ["The learned potential PET-MAD, first guess at the structure, which DFT may not use (8 atoms): 11 s on 4 vCPUs (AMD EPYC).", "r²SCAN single point, 4 runs (8 atoms): from 15 s (60 k-points, spin-polarised) to 35 s (216 k-points, spin-polarised, light settings) on 4 vCPUs (AMD EPYC), summing to 98 s.", "r²SCAN single point (8 atoms, 616 k-points): 13 s on 16 vCPUs (AMD EPYC).", "r²SCAN relaxation, 2 runs (8 atoms): 23 s (280 k-points, 9 steps) and 35 s (616 k-points, 7 steps) on 16 vCPUs (AMD EPYC).", "r²SCAN single point with band energies (8 atoms, 320 k-points, bands at 395 k-points): 18 s on 16 vCPUs (AMD EPYC).", "r²SCAN single point with density of states (8 atoms, 144 k-points, 1,152-point k-mesh for the density of states): 16 s on 16 vCPUs (AMD EPYC).", "r²SCAN+SOC single point with density of states (8 atoms, 144 k-points, 1,152-point k-mesh for the density of states): 52 s on 16 vCPUs (AMD EPYC).", "Together these used 49 vCPU-minutes."]}}